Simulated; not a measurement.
{"formula": "Cd4Al6MoO16", "space_group": "I-43m", "property": "electronic permittivity and Born charges", "method": {"name": "HSE06 perturbation theory, with the ions held, on the structure from r²SCAN", "program": "dft", "known_error": "In our tests of HSE06 on 19 crystals without moments, the electronic permittivity was typically 2% from the measured one, and at worst 35% too low."}, "notes": ["The indices and the reflectance, at normal incidence, hold well below the gap and above the vibrations, and the polarisability is by Clausius and Mossotti's relation.", "Tensors have x along a and y in the plane of a and b, and a Born tensor is that of the atom at its site's listed position, with a row for each direction of the field. An element's sites are numbered in the structure's order.", "The structure's stability wasn't tested in HSE06.", "The remaining notes are on the crystal's structure and ground state.", "In a wide-gap oxide of Ti, V, Nb, Ta, Mo or W, the gap in r²SCAN is typically 0 to 15% below the measured edge of absorption, by our tests."], "values": {"electronic_permittivity": 2.85, "refractive_index": 1.69, "principal_refractive_indices": [1.688, 1.688, 1.688], "birefringence": 0.0, "reflectance_below_the_gap": 0.066, "electronic_polarisability_Å3_per_formula_unit": 35.6, "electronic_permittivity_tensor": [[2.85, 0, 0], [0, 2.85, 0], [0, 0, 2.85]], "born_charges_e": [{"site": "Cd", "mean": 2.34, "tensor": [[2.34, -0.01, -0.01], [-0.01, 2.34, -0.01], [-0.01, -0.01, 2.34]]}, {"site": "Al", "mean": 2.6, "tensor": [[2.2, 0, 0], [0, 2.8, -0.04], [0, 0.04, 2.8]]}, {"site": "Mo", "mean": 3.96}, {"site": "O1", "mean": -1.71, "tensor": [[-1.71, -0.97, -0.97], [-0.97, -1.71, -0.97], [-0.97, -0.97, -1.71]]}, {"site": "O2", "mean": -1.84, "tensor": [[-1.87, 0.39, -0.31], [0.39, -1.87, -0.31], [-0.16, -0.16, -1.78]]}]}, "structure": {"cell": {"a": 9.209}, "sites": [["Cd", "8c", 0.2504, 0.2504, 0.2504], ["Al", "12d", 0.25, 0.5, 0], ["Mo", "2a", 0, 0, 0], ["O", "8c", 0.1105, 0.1105, 0.1105], ["O", "24g", 0.1444, 0.1444, 0.5658]], "relaxed_in": "r²SCAN", "starting_structure": "a calculated one from the Materials Cloud three-dimensional crystals database, as copied in the data set Massive Atomic Diversity"}, "ground_state": {"method": "r²SCAN", "program": "dft", "energy_above_hull_meV_per_atom": 39, "magnetic_order": "none"}, "run_times": {"this_property": ["HSE06 single point (27 atoms, 2×2×2 k-mesh): 17 s on 16 vCPUs (Intel Xeon).", "HSE06 DFPT permittivity and Born charges with their ground state (27 atoms, 2×2×2 k-mesh, further k-points of its own for the field's response): 42 s on 16 vCPUs (AMD EPYC).", "Together these used 16 vCPU-minutes."]}}